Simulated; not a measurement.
{"formula": "BN", "crystal": "cubic BN", "space_group": "F-43m", "property": "how much a point defect lowers the lattice thermal conductivity", "of": {"defect": "Al between the atoms", "charge": 3, "unpaired_electrons": 0, "masses_amu": {"Al": 27.0}, "1e20_per_cm3_as_percent_of_the_atoms": 0.059}, "series": ["Defects between the atoms in cubic BN, at a charge of +3, as scatterers of heat", "Al between the atoms in cubic BN, at each charge, as a scatterer of heat", "Al between the atoms in different crystals, at a charge of +3, as a scatterer of heat"], "method": {"programs": "VASP 6.6.1 for the forces, phono3py 4.13 for three-phonon scattering and the Boltzmann equation, FourPhonon 1.3 for four-phonon scattering, and our own scripts for the sum over the three lowest branches, isotope scattering (by Tamura's formula), relaxations, force constants and T-matrix", "steps": ["The defect's spin and starting structure were taken from a separate search of ours in VASP, among several structures. By that search's energies in r²SCAN, set against HSE06's band edges, this is its stable charge for Fermi levels from 0 to 2.08 eV above the valence-band top, in a gap of 5.79 eV.", "It was relaxed in r²SCAN in supercells of 64 and 216 sites, and from r²SCAN's structure in HSE06 and in PBEsol in 64, each at that method's own lattice constants, in a uniform background charge. Since one k-point can distort a defect in the small supercell, r²SCAN relaxed it there with 4 symmetric ones, and the force that one alone then leaves was taken out of the other two methods' relaxations. Its distances and stretching constants are given for the large supercell in r²SCAN, and for the small one in the other two.", "In each of those, force constants were calculated for the guest and its first neighbours, and for any far-moved or spin-bearing atoms and their neighbours, by moves of ±0.02 Å, with symmetry used for equivalent atoms. In r²SCAN's small supercell that was done for the nearest 22 atoms, out to about the second neighbours, and every method takes the outer ones' part from there. HSE06 and PBEsol take the change from the small supercell to the large one from r²SCAN. Further out, to about 7 Å, the change in the force constants comes from the defect's strain and the pure crystal's third-order constants.", "Each phonon's rate of scattering is the T-matrix's, which holds to all orders for one defect in an endless crystal (after Mingo and others, 2010). It's averaged over the defect's orientations, multiplied by the concentration, and added to the phonon's other rates. A rate that is given for a frequency is a weighted mean over the phonons within about 12% of it, each scaled to it as the fourth power (or within about 20% and as the square, for the pure crystal's). So near a sharp resonance it can be far from the rate at that very frequency. Mass and bonds interfere, so their separate parts don't add up to the whole. A resonance here is a frequency at which one scattering channel's phase shift rises through an odd multiple of π/2, where that channel scatters as strongly as it can. It may be sharp or very broad, and is counted only if the shift goes on by at least 0.1π before it falls back. The shifts are found with the crystal's spectrum smoothed over about 0.2% of its highest frequency, so a resonance that needs a sharper feature of that spectrum, such as a flat band's edge, isn't counted. In 200 tests on coarser grids of frequencies and wavevectors, 96% gave the same result within 3%. In the others the lowest resonance moved by up to 60%, or was found on only one grid.", "The pure crystal was relaxed in each method, at 0 K and with no thermal expansion. HSE06's was relaxed in r²SCAN with the hybrid's change in the forces and stress added, as found in a supercell of 64 atoms.", "Its harmonic force constants come from moving each atom by ±0.02 Å, in r²SCAN in a supercell of 216 atoms. HSE06's and PBEsol's are those, plus the method's own difference from r²SCAN in 64 atoms. Each supercell has one k-point, away from Γ, and a cutoff of 420 eV. The dipoles' long-range part has VASP's Born charges in PBEsol, and the electronic permittivity in r²SCAN from our DFT code. It's multiplied by 0.97 in HSE06 and 0.83 in PBEsol, as fitted to their distant force constants.", "Its third- and fourth-order constants were fitted to the forces in small, randomly shaken supercells, in r²SCAN and in PBEsol. HSE06 has no fit of its own. It takes r²SCAN's, with the third order multiplied by 1.06, the ratio of the two methods' cubic forces in one shaken supercell.", "The conductivity is the lattice's alone, with three-phonon, four-phonon and natural isotope scattering, and is a mean over directions unless one is named. Relaxation times were summed over a mesh of 29,791 wavevectors, except in the three lowest branches, which our own script summed over 6,000 distinct ones that crowd towards Γ. There the three- and four-phonon rates are interpolated, with the three-phonon ones near Γ calculated on meshes two and four times as fine. For longer waves than were calculated, both are taken to fall as the square of the frequency. What the full solution of the Boltzmann equation adds to the relaxation times' result was taken from a mesh of 9,261 wavevectors, and the tunnelling between branches was added."], "known_error": "This method missed our pass mark against measurements at 300 K. For 11 impurities that give few free carriers, r²SCAN's added thermal resistivity is typically off by a factor of 1.6, either way, where the mark was 1.5. The worst three are off by 2.5 to 3, and the conductivity itself typically by 22%. Of 21 pairs of their samples that differ clearly, 15 are in the right order. A twelfth impurity gave no result. No interstitial is in that check. It's much worse for dopants that give free carriers. For five in Si, 3C-SiC and GaN, the measured added resistivity is typically four times r²SCAN's, and can be far more, probably because the carriers' own scattering is left out. So these values aren't those of a crystal with that many free carriers. The change in the force constants is cut off beyond the nearest atoms, in every method alike. Against r²SCAN's own forces for a frozen sound wave, on ten dopants, that put the bonds' part of the scattering off by about 10% in the middle of the acoustic band, and by a typical factor of 1.5 (2.7 at worst) at the lowest frequencies tested, either way. Against published calculations of 12 defects, r²SCAN's added resistivity is within 40% for nine. For three shallow dopants it's about two to four times smaller than theirs, which we haven't explained."}, "results": {"r²SCAN": {"mean_conductivity_at_300_K_without_free_carriers_W_per_m_K": {"pure": 788, "1e17 per cm³": 784, "1e18 per cm³": 753, "1e19 per cm³": 573, "1e20 per cm³": 266, "1e21 per cm³": 97.8}, "defects_per_cm3_that_lower_it_by": {"a tenth": 2.5e+18, "half": 3.6e+19}, "with_1e20_defects_per_cm3": {"fall_at_300_K_percent": 66, "added_thermal_resistivity_at_300_K_m_K_per_kW": 2.5, "conductivity_at_300_K_with_part_of_the_scattering_W_per_m_K": {"the change of the bonds alone, as if the guest had no mass": 321}, "other_conductivities_W_per_m_K": {"at 200 K": {"pure": 1530, "with_defects": 505}, "at 400 K": {"pure": 588, "with_defects": 208}, "at 600 K": {"pure": 414, "with_defects": 171}, "with boundaries that limit free paths to 20 nm, at 300 K": {"pure": 67.5, "with_defects": 44.0}, "with boundaries that limit free paths to 100 nm, at 300 K": {"pure": 216, "with_defects": 87.2}, "with boundaries that limit free paths to 1000 nm, at 300 K": {"pure": 535, "with_defects": 153}}, "below_which_half_of_the_heat_is_carried_by_relaxation_times_at_300_K": {"frequency_THz": {"pure": 11}, "free_path_nm": {"pure": 270}}, "mean_scattering_rates_of_phonons_at_300_K_per_ns": {"3 THz": {"by_the_defects": 0.55, "by_their_bonds_alone": 0.41, "in_the_pure_crystal": 5.4}, "4 THz": {"by_the_defects": 1.9, "by_their_bonds_alone": 1.3, "in_the_pure_crystal": 9.0}, "6 THz": {"by_the_defects": 12, "by_their_bonds_alone": 7.1, "in_the_pure_crystal": 19}, "8 THz": {"by_the_defects": 66, "by_their_bonds_alone": 25, "in_the_pure_crystal": 27}, "12 THz": {"by_the_defects": 350, "by_their_bonds_alone": 220, "in_the_pure_crystal": 39}, "16 THz": {"by_the_defects": 300, "by_their_bonds_alone": 270, "in_the_pure_crystal": 69}}}, "lowest_resonance": {"frequency_THz": 11}, "the_guest's_neighbours": [{"to": "1 N", "distance_Å": 1.73, "stretching_constant_eV_per_Å2": 24.9}, {"to": "3 N", "distance_Å": 1.76, "stretching_constant_eV_per_Å2": 21.1}], "principal_stiffnesses_against_moving_that_atom_alone_eV_per_Å2": {"Al": [36.5, 36.5, 42.7]}}, "HSE06": {"mean_conductivity_at_300_K_without_free_carriers_W_per_m_K": {"pure": 879, "1e17 per cm³": 874, "1e18 per cm³": 838, "1e19 per cm³": 636, "1e20 per cm³": 295, "1e21 per cm³": 110}, "defects_per_cm3_that_lower_it_by": {"a tenth": 2.4e+18, "half": 3.5e+19}, "with_1e20_defects_per_cm3": {"fall_at_300_K_percent": 66, "added_thermal_resistivity_at_300_K_m_K_per_kW": 2.3, "conductivity_at_300_K_with_part_of_the_scattering_W_per_m_K": {"the change of the bonds alone, as if the guest had no mass": 361}, "other_conductivities_W_per_m_K": {"at 200 K": {"pure": 1720, "with_defects": 567}, "at 400 K": {"pure": 651, "with_defects": 228}, "at 600 K": {"pure": 460, "with_defects": 186}, "with boundaries that limit free paths to 20 nm, at 300 K": {"pure": 69.4, "with_defects": 45.6}, "with boundaries that limit free paths to 100 nm, at 300 K": {"pure": 226, "with_defects": 91.6}, "with boundaries that limit free paths to 1000 nm, at 300 K": {"pure": 579, "with_defects": 164}}, "below_which_half_of_the_heat_is_carried_by_relaxation_times_at_300_K": {"frequency_THz": {"pure": 11}, "free_path_nm": {"pure": 310}}, "mean_scattering_rates_of_phonons_at_300_K_per_ns": {"3 THz": {"by_the_defects": 0.49, "by_their_bonds_alone": 0.36, "in_the_pure_crystal": 4.7}, "4 THz": {"by_the_defects": 1.7, "by_their_bonds_alone": 1.2, "in_the_pure_crystal": 8.4}, "6 THz": {"by_the_defects": 11, "by_their_bonds_alone": 6.2, "in_the_pure_crystal": 16}, "8 THz": {"by_the_defects": 61, "by_their_bonds_alone": 22, "in_the_pure_crystal": 23}, "12 THz": {"by_the_defects": 310, "by_their_bonds_alone": 160, "in_the_pure_crystal": 35}, "16 THz": {"by_the_defects": 310, "by_their_bonds_alone": 270, "in_the_pure_crystal": 65}}}, "lowest_resonance": {"frequency_THz": 11}, "the_guest's_neighbours": [{"to": "1 N", "distance_Å": 1.73, "stretching_constant_eV_per_Å2": 25.3}, {"to": "3 N", "distance_Å": 1.75, "stretching_constant_eV_per_Å2": 22.5}], "principal_stiffnesses_against_moving_that_atom_alone_eV_per_Å2": {"Al": [36.7, 36.7, 43.3]}}, "PBEsol": {"mean_conductivity_at_300_K_without_free_carriers_W_per_m_K": {"pure": 844, "1e17 per cm³": 840, "1e18 per cm³": 806, "1e19 per cm³": 613, "1e20 per cm³": 282, "1e21 per cm³": 105}, "defects_per_cm3_that_lower_it_by": {"a tenth": 2.5e+18, "half": 3.6e+19}, "with_1e20_defects_per_cm3": {"fall_at_300_K_percent": 67, "added_thermal_resistivity_at_300_K_m_K_per_kW": 2.4, "conductivity_at_300_K_with_part_of_the_scattering_W_per_m_K": {"the change of the bonds alone, as if the guest had no mass": 347}, "other_conductivities_W_per_m_K": {"at 200 K": {"pure": 1640, "with_defects": 540}, "at 400 K": {"pure": 626, "with_defects": 220}, "at 600 K": {"pure": 436, "with_defects": 179}, "with boundaries that limit free paths to 20 nm, at 300 K": {"pure": 69.5, "with_defects": 45.7}, "with boundaries that limit free paths to 100 nm, at 300 K": {"pure": 225, "with_defects": 91.6}, "with boundaries that limit free paths to 1000 nm, at 300 K": {"pure": 566, "with_defects": 161}}, "below_which_half_of_the_heat_is_carried_by_relaxation_times_at_300_K": {"frequency_THz": {"pure": 11}, "free_path_nm": {"pure": 290}}, "mean_scattering_rates_of_phonons_at_300_K_per_ns": {"3 THz": {"by_the_defects": 0.54, "by_their_bonds_alone": 0.39, "in_the_pure_crystal": 5.2}, "4 THz": {"by_the_defects": 1.8, "by_their_bonds_alone": 1.2, "in_the_pure_crystal": 9.2}, "6 THz": {"by_the_defects": 13, "by_their_bonds_alone": 6.7, "in_the_pure_crystal": 17}, "8 THz": {"by_the_defects": 77, "by_their_bonds_alone": 24, "in_the_pure_crystal": 23}, "12 THz": {"by_the_defects": 280, "by_their_bonds_alone": 180, "in_the_pure_crystal": 37}, "16 THz": {"by_the_defects": 290, "by_their_bonds_alone": 260, "in_the_pure_crystal": 69}}}, "lowest_resonance": {"frequency_THz": 10}, "the_guest's_neighbours": [{"to": "1 N", "distance_Å": 1.74, "stretching_constant_eV_per_Å2": 24.3}, {"to": "3 N", "distance_Å": 1.75, "stretching_constant_eV_per_Å2": 21.6}], "principal_stiffnesses_against_moving_that_atom_alone_eV_per_Å2": {"Al": [34.9, 34.9, 41.3]}}}, "agreement": "At 300 K, 1e20 of these defects per cm³ lower the mean conductivity by 66% in r²SCAN, 66% in HSE06 and 67% in PBEsol. So the methods agree closely on the added resistivity, whose largest value is 1.10 times the smallest. The lowest resonance is at 11 THz in r²SCAN, 11 THz in HSE06 and 10 THz in PBEsol.", "structure": {"host": {"cell_in_Å": {"r²SCAN": {"a": 3.613}, "HSE06": {"a": 3.597}, "PBEsol": {"a": 3.607}}, "sites_in_r²SCAN": [["B", "4a", 0.0, 0.0, 0.0], ["N", "4c", 0.25, 0.25, 0.25]], "starting_structure": "a measured one from the Crystallography Open Database"}, "the_guest's_place_in_r²SCAN_as_fractions_of_the_cell": [0.494, 0.505, 0.995], "nearby_atoms_in_r²SCAN_in_Å_from_the_guest_with_x_along_a_and_y_in_the_plane_of_a_and_b": [["Al", 0.0, 0.0, 0.0], ["N", -1.0, 1.0, -1.0], ["N", 1.02, 1.0, 1.02], ["N", -1.0, -1.02, 1.02], ["N", 1.02, -1.02, -1.0], ["B", -1.83, 1.83, -0.01], ["B", -0.01, 1.83, -1.83], ["B", -1.83, 0.01, -1.83], ["B", 0.02, 1.84, 1.86], ["B", -1.84, -0.02, 1.86], ["B", 1.86, 1.84, 0.02], ["B", -1.84, -1.86, 0.02], ["B", 0.02, -1.86, -1.84], ["B", 1.86, -0.02, -1.84], ["B", 1.87, 0.16, 1.86], ["B", -0.16, -1.87, 1.87], ["B", 1.87, -1.86, -0.16]]}, "notes": {"on all the methods": ["These values are for this defect alone, spread at random, with no clusters or precipitates. The higher concentrations may be far more than the crystal can dissolve.", "A charged defect comes with free carriers or with other defects that balance its charge, and their own scattering is left out, as is any heat that carriers conduct. For a shallow dopant, the free carriers can scatter more than the dopant does.", "The charge's pull on the ions is included only within the supercell. In 16 tests in r²SCAN, carrying it on to 11 Å by Coulomb's law typically raised the added resistivity by about 10% (from −4 to +21%), so it's probably a little low here, unless other charges screen that pull. The rates at the lowest frequencies typically rose by half, and at most nearly threefold, while some others fell. In 56 more tests it moved the lowest resonance by over 10% in about a tenth, and at most by a factor of two.", "Spin–orbit coupling is left out.", "In r²SCAN, the added resistivity at 1e20 per cm³ changes by 1.9% without the finest mesh of wavevectors, by relaxation times, and by 1.6% if the second neighbours' own force constants come from the strain alone.", "The pure crystal's own force constants and scattering rates were calculated once beforehand, in 86 core-hours, which the runs below leave out.", "VASP prints its BRMIX warning once in a charged cell's first, rough run, since that starts from neutral atoms' density. That one is harmless."]}, "run_times": ["r²SCAN relaxation in VASP (65 atoms): 221 s on 32 vCPUs (AMD EPYC).", "r²SCAN relaxation in VASP, 2 runs (65 to 217 atoms): 28 to 1,133 s each on 16 vCPUs (AMD EPYC).", "r²SCAN force constants in VASP, 4 runs (65 to 217 atoms): 759 to 2,888 s each on 16 vCPUs (AMD EPYC, Intel Xeon).", "the change in the force constants, and the supercell's stability, 8 runs: 1 to 2 s each on 4 vCPUs (AMD EPYC, Intel Xeon).", "the T-matrix, and the Boltzmann equation in phono3py, 3 runs: 323 to 527 s each on 16 vCPUs (AMD EPYC, Intel Xeon).", "the scattering's phase shifts, for any resonances, 3 runs: 95 to 105 s each on 16 vCPUs (AMD EPYC).", "HSE06 relaxation in VASP (65 atoms): 207 s on 16 vCPUs (Intel Xeon).", "HSE06 force constants in VASP (65 atoms): 1,229 s on 16 vCPUs (AMD EPYC).", "PBEsol relaxation in VASP (65 atoms): 37 s on 16 vCPUs (AMD EPYC).", "PBEsol force constants in VASP (65 atoms): 258 s on 16 vCPUs (AMD EPYC)."]}